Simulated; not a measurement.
{"formula": "Zr3RuGa3", "space_group": "C2/m", "property": "orbital make-up of the electronic states", "method": {"name": "r²SCAN, with Löwdin's projections of the states", "program": "our DFT code", "known_error": "In our tests on 61 crystals, our DFT code and VASP agreed within 0.05 eV on a centre and 1 point on a share nine times in ten, but another choice of orbitals often changes a share by 10 to 60% of itself, and typically moves a centre by 0.1 eV, or by 0.3 for an early metal's d and 0.7 for a metal's p."}, "notes": ["Our DFT code projects the states on free atoms' orbitals, made orthogonal by Löwdin's method, and our own script averages over energy, so counts and shares are approximate.", "A shell's centre is the mean energy of the middle 80% of its filled states, over all its element's atoms, and its marks are the means around their 10% and 90% points. Its count includes its share of the bonds, so a formally empty shell has one too.", "Energies are from the Fermi level, and states are counted down to −12 eV, or −17 for Zr 4d, Ga 4s and Ga 4p. A shell may have gaps between its marks, so its centre is a mean and needn't be a level. Weight in a distant band can pull a mark far out, and the centre too.", "Densities of states are of both spins, and are converged to about 5%, except beside narrow peaks and in dips. Those at the Fermi level are averaged over about 0.1 eV, so beside a steep edge they take in its tail.", "The rest of the states lies in shells that aren't named, such as most elements' outer s, or in no orbital, as between the atoms. Most metals' empty p shells aren't projected on, so their neighbours' counts and shares take in part of that weight."], "values": {"filled_shells": {"Zr 4d": {"electrons_per_atom": 2.9, "centre_eV": -1.69, "lower_mark_eV": -5.2, "upper_mark_eV": -0.3}, "Ru 4d": {"electrons_per_atom": 7.4, "centre_eV": -2.3, "lower_mark_eV": -4.2, "upper_mark_eV": -0.8}, "Ga 4s": {"electrons_per_atom": 1.1, "centre_eV": -6.76, "lower_mark_eV": -8.7, "upper_mark_eV": -3.0}, "Ga 4p": {"electrons_per_atom": 2.4, "centre_eV": -2.5, "lower_mark_eV": -5.9, "upper_mark_eV": -0.7}}, "states_at_the_fermi_level_per_eV_per_atom": 0.65, "mean_states_per_eV_per_atom_in_ranges_from_the_fermi_level": {"−1.5 to 0 eV": 0.9, "−0.3 to 0 eV": 0.69, "0 to 0.3 eV": 0.65, "0 to 1.5 eV": 0.52}, "shares_at_the_fermi_level_percent": {"Zr 4d": 60, "Ru 4d": 18, "Ga 4p": 17, "Ga 4s": 1, "the rest": 4}, "states_at_the_fermi_level_per_eV_per_atom_of_its_element": {"Zr 4d": 0.9, "Ru 4d": 0.82, "Ga 4s": 0.017, "Ga 4p": 0.26}}, "structure": {"cell": {"a": 10.301, "b": 3.97, "c": 13.406, "beta": 109.79}, "sites": [["Zr", "4i", 0.0286, 0, 0.3754], ["Zr", "4i", 0.1064, 0, 0.9224], ["Zr", "4i", 0.2416, 0, 0.2301], ["Ru", "4i", 0.2676, 0, 0.5957], ["Ga", "4i", 0.3736, 0, 0.4516], ["Ga", "4i", 0.3831, 0, 0.9263], ["Ga", "4i", 0.472, 0, 0.7716]], "relaxed_in": "r²SCAN", "starting_structure": "a calculated one from the Alexandria database"}, "ground_state": {"method": "r²SCAN", "program": "our DFT code", "energy_above_hull_meV_per_atom": 73, "magnetic_order": "none"}, "notes_on_the_results": {"notes": ["Within 1.5 eV of the Fermi level the density of states, per eV and atom and averaged over about 0.1 eV, is highest (1.13) at −1.45 eV. Within 1.5 eV of the Fermi level it is lowest (0.42) at +0.70 eV."]}, "run_times": {"this_property": ["Our DFT code, r²SCAN single point with density of states (14 atoms, 10×10×10 k-mesh, 18×18×18 k-mesh for the density of states): 7.8 min on 16 vCPUs (Intel Xeon)."]}}